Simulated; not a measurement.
{"formula": "BaNb2O6", "space_group": "Pbam", "property": "barrier to an ion's migration", "of": {"ion": "O", "charge": -2, "mechanism": "vacancy", "path": "the easiest"}, "method": {"name": "HSE06 in a supercell, on paths from nudged elastic bands in the learned potential PET-MAD", "program": "The DFT code, with UPET 0.3.1 and ASE 3.30 for the paths", "known_error": "In our tests on 21 barriers of charged defects in insulators, nearly all of them vacancies, HSE06 missed the measured one by 0.16 eV on average and was too low in 17, where r²SCAN missed by 0.13 eV."}, "notes": ["The barrier is the least energy, above the lowest form of one isolated vacancy, at which the hops that were found join into an endless path. The energy to make the vacancy, its binding to other defects, and zero-point motion are left out.", "The supercell has 72 atoms and repeats every 9.9 Å, with the crystal's lattice held. The vacancy is made by removing O²⁻, against a uniform background charge, so no polaron goes with it. The lattice is r²SCAN's, and HSE06's own could give another barrier. The potential has no notion of charge, so its own energies may be those of another charge.", "The potential's own values come from structures that the learned potential PET-MAD relaxed and DFT didn't. The potential was trained on r²SCAN, and has no notion of charge.", "HSE06 samples the supercell's whole zone with one special k-point.", "The limiting hop is that of DFT's path, and needn't be the one that sets the potential's own barrier.", "Within one search, any second potential only recalculates the energies, with no atom moved, and its figures aren't given here.", "An element's sites are numbered in the order in which the structure lists them.", "Fixed settings of the search for hops, unless a run says otherwise: BFGS relaxes the defect's forms to 0.015 eV/Å or for 150 steps, whichever comes first. A band starts with 5 to 9 images between its ends, and has springs of 1 eV/Å² and the improved tangent. FIRE moves it to 0.3 eV/Å or for 25 steps, and then, with its top image climbing and looser limits for the others, to 0.04 eV/Å or for 80 steps. A band that passes a resting place is split there. A top image that hasn't settled is then moved on its own, by BFGS. A hop is given up if its ends relax to other places, if over 0.12 eV/Å is left on its top image, or if an atom jumps over 2.2 Å between images. In a larger cell BFGS relaxes each form and saddle to 0.01 eV/Å or for 110 steps, with a saddle kept from moving along its band. Any band still running 120 minutes into the search is stopped, and so is any relaxation at 180 minutes.", "Fixed settings of DFT's correction of a hop: it takes up to 10 quasi-Newton steps, which start from the potential's force constants and move no atom over 0.2 Å. They end once the next is predicted to change the energy by under 0.02 eV, or 0.06 after the last that is allowed, and that change is added. A saddle whose first forces reach 0.15 eV/Å (rms) is also tested by a step off it, if any step is left. HSE06 takes its own such steps after the semilocal functional's, from that one's geometry and force constants wherever it has settled the cell.", "The remaining notes are on the crystal's structure and ground state.", "A measured crystal that otherwise matches it is reported with a distortion to a lower symmetry, which the calculated one lacks.", "In a wide-gap oxide of Ti, V, Nb, Ta, Mo or W, the gap in r²SCAN is typically 0 to 15% below the measured edge of absorption, by our tests."], "caution": "Some of these results are doubtful; see the notes after them.", "values": {"barrier_eV": 0.51, "path_crosses_the_crystal": "along c", "hops_calculated_in_DFT": [{"between": "O1 and O2", "length_Å": 2.82, "saddle_above_the_lowest_form_eV": 0.49}, {"between": "O1 and O2", "length_Å": 2.82, "saddle_above_the_lowest_form_eV": 0.51}, {"between": "O3 and O2", "length_Å": 2.82, "direction": "in the ab plane", "saddle_above_the_lowest_form_eV": 0.84}, {"between": "O3 and O2", "length_Å": 3.04, "direction": "in the ab plane", "saddle_above_the_lowest_form_eV": 0.88}], "energy_above_the_lowest_form_eV": {"O1": 0.0, "O3": 0.31, "O2": 0.36}, "neighbours_of_the_moving_ion": {"at_the_limiting_saddle": "1 Nb at 1.76 Å", "nearest_other_atom_there": "Ba at 2.69 Å", "nearest_Nb_there_had_they_not_moved": "1.52 Å", "nearest_Nb_when_it_is_on_its_lattice_site": "2 at 1.87 to 2.14 Å"}, "by_the_learned_potential_alone": {"barrier_without_size_correction_eV": null, "energies_along_the_limiting_hop_without_size_correction_eV": [0.0, 0.17, 0.42, 0.5, 0.39, 0.23, 0.17], "limiting_hop_bows_by_Å": 0.2}}, "structure": {"cell": {"a": 6.13, "b": 10.47, "c": 3.897}, "sites": [["Ba", "2a", 0, 0, 0], ["Nb", "4h", 0.0447, 0.3483, 0.5], ["O", "4g", 0.0925, 0.3483, 0], ["O", "4h", 0.1136, 0.8048, 0.5], ["O", "4h", 0.1955, 0.5397, 0.5]], "relaxed_in": "r²SCAN", "starting_structure": "a measured one from the Crystallography Open Database"}, "ground_state": {"method": "r²SCAN", "program": "dft", "energy_above_hull_meV_per_atom": 0, "magnetic_order": "none"}, "notes_on_the_results": {"notes": ["As the potential relaxes it in this supercell, without DFT, the vacancy is lowest at O1. It is 0.02 eV higher at O3 and 0.17 eV higher at O2.", "The barrier isn't corrected for the strain between the defect and its periodic copies, which is often worth 0.1 eV. The potential's correction, from a cell of 288 atoms (16.1 Å), wasn't applied, since the potential is too far from HSE06 here. By a sum over point charges, the charge's interaction with its copies makes the barrier too high by about 0.5 eV divided by the static permittivity, which wasn't calculated.", "For comparison, r²SCAN by the DFT code puts the limiting saddle 0.50 eV above the same form of the vacancy, in the same supercell, where HSE06 has 0.51.", "On the vacancy as r²SCAN had relaxed it, HSE06 found forces of 0.26 eV/Å (rms), and took 3 steps, which moved atoms by up to 0.08 Å. On the saddle as r²SCAN had relaxed it, HSE06 found forces of 0.27 eV/Å (rms), and took 3 steps, which moved atoms by up to 0.06 Å.", "HSE06's barrier was sought only for the easiest path. In the semilocal functional, the easiest path takes 0.50 eV, and joining hops into one network in all three directions takes 0.68 eV, by a calculation that rests partly on structures which only the potential relaxed.", "The potential's own barrier has no value, since the vacancy's forms shift against each other by 0.32 eV between supercells of 72 and 288 atoms. Taken as they stand, its energies give 0.51 eV in this supercell.", "The search follows a limited number of forms and hops, and can miss a lower path. Of 23 candidate hops, 9 were followed to a saddle.", "The remaining notes are on the crystal's structure and ground state.", "The crystal's relaxation began in space group P2_1/c with 18 atoms in the primitive cell, and ended within 0.03 Å of the higher symmetry of space group Pbam."]}, "run_times": {"this_property": ["HSE06 single point, 39 runs: from 13 s (18 atoms, 18 k-points) to 60 s (71 atoms, 1 k-point, charged cell) on 16 vCPUs, summing to 26 min.", "r²SCAN single point, 19 runs: from 7 s (18 atoms, 18 k-points) to 22 s (71 atoms, 1 k-point, charged cell) on 4 vCPUs (AMD EPYC), summing to 5.9 min.", "The learned potential PET-MAD, relaxations and nudged elastic bands for a vacancy's hops (71 atoms, at least 9 paths, minima and saddles relaxed again with 287 atoms): 9.3 min on 16 vCPUs (AMD EPYC).", "The learned potential PET-MAD, finite-difference Hessian to precondition DFT's steps, 7 runs (71 atoms): 52 to 75 s each on 4 vCPUs (AMD EPYC), summing to 7.6 min.", "Together these used 10 vCPU-hours."]}}